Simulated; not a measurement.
{"formula": "YPdZnSi2", "space_group": "I-4m2", "property": "optical response and colour of a metal", "method": {"name": "r²SCAN", "program": "dft", "known_error": "In our tests on 21 metals, its reflectance near 633 nm missed the measured one by 4 percentage points in the median, but by 19 to 28 in copper, TiN and AuAl₂, and in an earlier test by 38 in VN."}, "notes": ["The spectrum is that of independent particles, without local fields or spin–orbit coupling. The free electrons' damping isn't calculated, but taken as 0.1 eV. The transitions between bands are smeared by 0.1 eV, and their lifetimes, which would smooth peaks and dips, are left out.", "A reflectance is a flat surface's at normal incidence, and the colour is that of its mirror reflection in daylight. They and ε are means over polarisations. The film is free-standing and has that mean ε, and the sunlight is AM1.5G. The sphere is far smaller than the wavelength, and a value for a range is a mean over photon energy. The dip is the lowest clear local minimum from 390 to 750 nm, and its place is only rough.", "The lowest plasmon is taken as the first energy at which ε₁ rises through zero with an ε₂ under 2, or under 5 if that zero is sharp. The strongest peak of energy loss can lie far higher. Over 8 eV ε₁ often grazes zero, so the plasmon can be many eV wide, and another zero could have counted. Its energy hasn't been tested against measurement."], "values": {"unscreened_plasma_energy_of_free_electrons_eV": 4.49, "least_unscreened_plasma_energy_over_polarisations_eV": 4.15, "polarisation_of_plasmon_and_onset": "across c", "lowest_plasmon_eV": 16.18, "interband_onset_eV": 0.57, "reflectance_percent": {"450 nm": 47, "550 nm": 47, "633 nm": 55, "650 nm": 54}, "permittivity_at_633_nm": {"ε1": 0.3, "ε2": 22}, "dip_in_reflectance": {"wavelength_nm": 500, "reflectance_percent": 43}, "interband_ε2": {"0.5 eV": 0.82, "0.75 eV": 13, "1 eV": 43, "1.25 eV": 24, "1.5 eV": 19, "2 eV": 20, "3 eV": 17, "5 eV": 9.2}, "colour_CIELAB": {"L*": 75, "a*": 7, "b*": 2, "C*": 7}, "sunlight_absorbed_by_an_opaque_piece_percent": 47, "daylight_through_a_10_nm_film_percent": 29, "width_of_hyperbolic_range_eV": 0.0, "absorption_of_a_small_sphere_in_water_um2_per_um3": {"400 to 700 nm": 14, "700 to 1350 nm": 5.6}, "mean_interband_ε2_from_800_to_2500_nm": 22}, "structure": {"cell": {"a": 4.028, "c": 10.365}, "sites": [["Y", "2a", 0, 0, 0], ["Pd", "2c", 0, 0.5, 0.25], ["Zn", "2d", 0, 0.5, 0.75], ["Si", "4e", 0, 0, 0.3879]], "relaxed_in": "r²SCAN", "starting_structure": "a calculated one from the Alexandria database"}, "ground_state": {"method": "r²SCAN", "program": "dft", "energy_above_hull_meV_per_atom": 0, "magnetic_order": "none"}, "notes_on_the_results": {"notes": ["The free electrons' plasma energy is 4.49 eV (4.7 across c and 4.1 along c). The plasmon is given for light polarised across c, where the crystal conducts best. That polarisation's ε₁ first rises through zero at 0.71 eV, but with an ε₂ of 11 that is too damped to count as a plasmon. The lowest zero that is sharp, or has little loss, is the plasmon at 16.18 eV.", "Up to 8 eV, the mean ε₂ of the transitions between bands has local peaks of 43 at 1.0 eV and 17 at 2.9 eV. For light polarised across c, the ε₂ of the transitions between bands first reaches 1 at 0.57 eV. A clear window, in which it stays under 1 just above the plasmon, is looked for only where the plasmon lies under 5 eV.", "At 633 nm, by axis, ε is 1.2 + 21i across c and −1.5 + 24i along c. Depending on the polarisation, it reflects 53% across c and 58% along c, a contrast of 4 points by the unrounded values.", "The absorption of a small sphere of it in water has no strong, clear peak between 0.5 and 5 eV, but rises to 55 μm² per μm³ by 5 eV. The sphere's plasmon needs ε₁ near −3.5 and a small ε₂.", "From 3.51 eV to 4.56 eV, ε₁ is negative for one polarisation and positive for another, and that is the widest of several such stretches. But to count as hyperbolic it has to be larger in size than ε₂ in both, and no such range is 0.05 eV wide. Within that stretch it comes nearest at 4.16 eV, where ε is −1.7 + 9.6i across c and 1.3 + 11i along c."]}, "run_times": {"this_property": ["r²SCAN single point with independent-particle optics (5 atoms, 864 k-points, 36 empty bands, k·p interpolation between the k-points): 4.1 min on 4 vCPUs (AMD EPYC)."]}}